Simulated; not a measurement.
{"formula": "Bi2ScRhO6", "space_group": "P2_1/c", "property": "band gap", "method": {"name": "HSE06, without phonons or spin–orbit coupling, but for the values that name the coupling", "program": "dft", "known_error": "In our tests on 13 compounds of Ru, Rh or Os without moments, to which it gave under 2.3 eV, HSE06's gap was always wider than the measured one, by 0.35 eV on average."}, "notes": ["If this gap lies between the filled and the empty d levels of Rh, excitations within that shell can absorb light far below it.", "The change that spin–orbit coupling makes to the gap is from HSE06 made self-consistent with it.", "Coordinates of k are in the reciprocal axes of the conventional cell."], "structure": {"cell": {"a": 5.473, "b": 5.806, "c": 9.546, "beta": 124.01}, "sites": [["Bi", "4e", 0.2578, 0.0514, 0.7464], ["Sc", "2a", 0, 0, 0], ["Rh", "2d", 0.5, 0, 0.5], ["O", "4e", 0.1436, 0.0325, 0.2549], ["O", "4e", 0.2288, 0.6881, 0.0447], ["O", "4e", 0.3661, 0.1963, 0.0508]], "relaxed_in": "r²SCAN", "starting_structure": "a calculated one from the Alexandria database"}, "values": {"band_gap_eV": 2.78, "gap_type": "indirect", "valence_top_at": "zone-boundary point k = (0.5, 0, 0)", "conduction_bottom_at": "Γ", "least_direct_gap_eV": 3.16, "least_direct_gap_at": "Γ", "band_gap_with_spin_orbit_eV": 2.47, "least_direct_gap_with_spin_orbit_eV": 2.77}, "ground_state": {"method": "r²SCAN", "program": "dft", "energy_above_hull_meV_per_atom": 35, "band_gap_eV": 1.71, "band_gap_with_spin_orbit_eV": 1.48, "magnetic_order": "none"}, "run_times": {"this_property": ["HSE06 single point with band energies, 2 runs (20 atoms): 13 s (18 k-points, bands at 1 k-point) and 27 s (36 k-points, bands at 8 k-points) on 16 vCPUs (AMD EPYC).", "HSE06+SOC single point with band energies (20 atoms, 18 k-points, bands at 1 k-point): 67 s on 32 vCPUs (AMD EPYC).", "Together these used 46 vCPU-minutes."]}}